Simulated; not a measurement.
{"formula": "BaCe2Se3", "space_group": "P-3m1", "property": "Bader charges", "method": {"name": "r²SCAN+rVV10, with Bader's analysis of the density", "program": "our DFT code", "known_error": "In our tests on over 100 crystals, our DFT code's and VASP's mean charges of an element differed by 0.01 e in the median, and by about 0.3 e at most, in perchlorates, where our DFT code's match a calculation with all the electrons."}, "notes": ["Sites are numbered by element in the order of the structure's list, and are given only where an element's atoms differ by 0.05 e or more.", "A Bader charge is not an oxidation state: in a salt it's usually smaller, and in an alloy it also counts how the atoms share the space.", "Our own script averages the atoms' charges, and gives any maximum of the density on a bond between two like atoms of a non-metal or metalloid to those atoms.", "Electrons between the atoms, as in an electride, count as an atom's unless the density has a maximum there.", "The remaining notes are on the crystal's structure and ground state.", "r²SCAN leaves the 4f electron of trivalent Ce at the Fermi level, which can make an insulator a metal. A partly filled 4f shell has several states in r²SCAN, and a calculation can end in one that is up to 0.1 eV per atom above the lowest.", "r²SCAN+rVV10 can give a metal moments that are too large, or that the real one lacks, and can choose the wrong order."], "values": {"mean_charges_e": {"Ba": 1.3, "Ce": 1.56, "Se": -1.48}, "charges_of_unlike_sites_e": {"Se1": -1.53, "Se2": -1.45}, "mean_basin_volumes_Å3": {"Ba": 27.7, "Ce": 22.9, "Se": 34.8}}, "structure": {"cell": {"a": 4.345, "c": 10.869}, "sites": [["Ba", "1a", 0, 0, 0], ["Ce", "2d", "1/3", "2/3", 0.346], ["Se", "1b", 0, 0, 0.5], ["Se", "2d", "1/3", "2/3", 0.8118]], "relaxed_in": "r²SCAN+rVV10", "starting_structure": "a calculated one from the Open Quantum Materials Database"}, "ground_state": {"method": "r²SCAN+rVV10", "program": "our DFT code", "energy_above_hull_meV_per_atom": 21, "magnetic_order": "antiferromagnetic"}, "run_times": {"this_property": ["Our DFT code, r²SCAN+rVV10 single point with Bader charges (12 atoms, 270 k-points, spin-polarised): 2.1 min on 16 vCPUs (Intel Xeon)."]}}